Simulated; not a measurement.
{"formula": "Ti2Ir2BiAs", "space_group": "Pm", "property": "point defect", "of": {"defect": "N on As's site", "site": ["As", "1a", 0.9938, 0, 0.5134]}, "method": {"name": "HSE06 supercell at one k-point, with the atoms held where r²SCAN left them after a search in PBEsol, and corrected for its size", "program": "VASP 6.6.1, with our DFT code for the band gap and the permittivities, and pydefect 0.10.1 for the correction"}, "notes": ["This method has missed carriers that trap themselves on low-spin Co in its oxides, so it may miss one on Ir here, and a level near a band edge may in truth be deeper.", "An electron that might trap itself beside it wasn't sought. Only the nearest neighbours are listed, so longer bonds may be left out.", "The remaining notes are on the crystal's structure and ground state.", "With spin–orbit coupling a gap in r²SCAN is usually too narrow, so it needn't be nearer the real one than the gap without."], "caution": "Some of these results are doubtful; see the notes after them.", "structure": {"cell": {"a": 10.539, "b": 4.289, "c": 10.606, "beta": 109.55}, "sites": [["Ti", "1a", 0, 0, 0], ["Ti", "1a", 0.2403, 0, 0.7553], ["Ti", "1a", 0.489, 0, 0.5099], ["Ti", "1a", 0.748, 0, 0.2739], ["Ti", "1b", 0.1194, 0.5, 0.3985], ["Ti", "1b", 0.3729, 0.5, 0.1353], ["Ti", "1b", 0.6128, 0.5, 0.8787], ["Ti", "1b", 0.8736, 0.5, 0.635], ["Ir", "1a", 0.0018, 0, 0.7563], ["Ir", "1a", 0.238, 0, 0.5174], ["Ir", "1a", 0.5071, 0, 0.2729], ["Ir", "1a", 0.7437, 0, 0.0078], ["Ir", "1b", 0.1239, 0.5, 0.1172], ["Ir", "1b", 0.3595, 0.5, 0.8732], ["Ir", "1b", 0.604, 0.5, 0.6242], ["Ir", "1b", 0.8728, 0.5, 0.4009], ["Bi", "1a", 0.2441, 0, 0.2622], ["Bi", "1a", 0.4926, 0, 0.0118], ["Bi", "1a", 0.7433, 0, 0.7555], ["Bi", "1b", 0.8746, 0.5, 0.1407], ["As", "1a", 0.9938, 0, 0.5134], ["As", "1b", 0.1202, 0.5, 0.8783], ["As", "1b", 0.3651, 0.5, 0.6342], ["As", "1b", 0.6203, 0.5, 0.39]], "relaxed_in": "r²SCAN", "starting_structure": "a calculated one from the Open Quantum Materials Database"}, "values": {"host_band_gap_eV": 1.24, "stable_charges": [0, -1, -2, -3], "transition_levels": [{"charges": "0/-1", "above_valence_band_eV": null, "below_conduction_band_eV": null}, {"charges": "-1/-2", "above_valence_band_eV": null, "below_conduction_band_eV": null}, {"charges": "-2/-3", "above_valence_band_eV": 0.71, "below_conduction_band_eV": 0.53}]}, "ground_state": {"method": "r²SCAN", "program": "our DFT code", "energy_above_hull_meV_per_atom": 69, "magnetic_order": "none"}, "notes_on_the_results": {"notes": ["Charges from +2 to −4 were calculated, in a supercell of 72 atoms whose images lie 10.5 Å apart. There, at one mean-value k-point, away from Γ, VASP relaxed 32 defect structures with PBEsol, and then, with r²SCAN, the best at each charge that the defect held. A relaxation stops, often at its first step in the second functional, once it is predicted to gain under 4 meV more in the first or 8 meV in the second, and that gain is counted. One that runs out of steps may have up to 50 meV left. The size correction (after Kumagai and Oba) uses a static permittivity of 27. Of three sites it is on the one that is lowest at a charge of 0, by 0.08 and 0.20 eV in PBEsol. Its other charges were started only there, and on another site its levels may differ. Of the four sites that As has, only three were calculated.", "VASP then ran HSE06 on five of the defect's structures and on the perfect cell, with the atoms held. Those are the states that were stable in r²SCAN or might become so, and the hybrid hasn't tested any other charge. The valence-band top is the perfect cell's highest level, moved by r²SCAN's step from its k-point to the true top, and the gap of 1.2 eV is HSE06's by our DFT code. These values leave out spin–orbit coupling, which narrows the ground state's gap by 0.12 eV.", "A carrier is widely spread in the hybrid. In so small a cell its exchange with itself and the size correction then make its level too deep, so that isn't settled. In our tests such acceptors came out 0.15 to 0.35 eV deeper than measured.", "As the Fermi level rises through the gap, the defect's charge goes from 0 to −1, then −2, then −3. (0/−1) isn't settled, and came out 0.26 eV above the valence-band top and 0.98 eV below the conduction-band bottom. (−1/−2) isn't settled, and came out 0.56 eV above the valence-band top and 0.68 eV below the conduction-band bottom. (−2/−3) lies 0.71 eV above the valence-band top and 0.53 eV below the conduction-band bottom. No positive state was found to be stable in the gap.", "Counting from the valence-band top, the study from r²SCAN's energies, in the same gap, has (0/−1) at 0.10 eV; (−1/−2) at 0.33 eV; (−2/−3) at 0.77 eV. Not all of that study's levels are settled.", "At a charge of 0, it has 3 Ti at 1.88 to 2.92 Å and 2 Ir at 2.18 to 2.34 Å, where As had 4 Ir at 2.55 to 2.58 Å and 6 Ti at 2.96 to 2.99 Å (of which 3 Ti are now 3.66 to 4.28 Å away and 2 Ir are now 3.17 to 3.93 Å away), and lies 1.3 Å off the site, and one Ti atom has moved 0.8 Å towards the defect's site. At a charge of −1, with one unpaired electron and 69% of the atoms' spin on four Ti, it has 3 Ti at 1.88 to 2.87 Å and 2 Ir at 2.20 to 2.35 Å, where As had 4 Ir at 2.55 to 2.58 Å and 6 Ti at 2.96 to 2.99 Å (of which 3 Ti are now 3.68 to 4.27 Å away and 2 Ir are now 3.17 to 3.94 Å away), and lies 1.3 Å off the site, and one Ti atom has moved 0.8 Å towards the defect's site. At a charge of −2, it has 3 Ti at 1.87 to 2.80 Å and 2 Ir at 2.19 to 2.38 Å, where As had 4 Ir at 2.55 to 2.58 Å and 6 Ti at 2.96 to 2.99 Å (of which 3 Ti are now 3.68 to 4.32 Å away and 2 Ir are now 3.20 to 3.93 Å away), and lies 1.4 Å off the site, and one Ti atom has moved 0.9 Å towards the defect's site. At a charge of −3, with one unpaired electron and 58% of the atoms' spin on three Ti, it has 3 Ti at 1.87 to 2.80 Å and 2 Ir at 2.19 to 2.39 Å, where As had 4 Ir at 2.55 to 2.58 Å and 6 Ti at 2.96 to 2.99 Å (of which 3 Ti are now 3.69 to 4.21 Å away and 2 Ir are now 3.22 to 3.95 Å away), and lies 1.4 Å off the site, and one Ti atom has moved 0.9 Å towards the defect's site.", "At a charge of 0 a carrier has a wide orbital, which in so small a cell gains up to 0.10 eV too much by exchange with itself, so it may be bound that much less.", "The remaining notes are on the crystal's structure and ground state.", "The ground state's band edges weren't searched for again with spin–orbit coupling, so its gap with that may be too wide.", "Spin–orbit coupling narrows the gap in r²SCAN little, if at all. In our tests on such compounds of Pb, Bi or Po, that gap was typically 20 to 30% narrower than HSE06's, which may itself be too wide."], "on_the_method": {"known_error": "This sort of defect wasn't checked systematically, but donors' levels deeper than 0.1 eV were 0.3 eV from measured ones on average, and anion vacancies' 0.5 eV."}}, "run_times": {"this_property": ["Our DFT code, r²SCAN single point (24 atoms, 24 k-points): 58 s on 4 vCPUs (Intel Xeon).", "Our DFT code, HSE06 single point with band energies (24 atoms, 48 k-points, bands at 1 k-point): 7.2 min on 32 vCPUs (Intel Xeon).", "Our DFT code, r²SCAN single point with band energies (24 atoms, 48 k-points, bands at 4 k-points): 12 s on 16 vCPUs (AMD EPYC).", "Our DFT code, r²SCAN DFPT Γ-point phonons, permittivity and Born charges with their ground state (24 atoms, 63 k-points, 250-point k-mesh for the density and further k-points of its own for the field's response): 12 min on 16 vCPUs (AMD EPYC).", "pydefect, finite-size charge corrections, 36 runs: 1 to 4 s each on 4 vCPUs, summing to 84 s.", "Its runs, timed or not, include those on the perfect crystal, and the semilocal search for the defect's structures."]}}